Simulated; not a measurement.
{"formula": "GdTiO3", "space_group": "Pnma", "property": "magnetic ground state among collinear orders", "method": {"name": "r²SCAN+U (U = 1.4 eV on Ti)", "program": "dft", "known_error": "On oxides and halides with a U in our tests, it told rightly whether a magnet has a net moment or is an antiferromagnet in 158 of 184, missed measured ordered moments by 0.3 μB on average, and gave an order to 10 of 11 that really have none."}, "notes": ["The moments are spins alone, and a site's is that within a sphere whose radius is about 0.4 of its atom's shortest bond.", "In our tests on oxides, the gap in r²SCAN with a U missed measured ones by 0.5 eV on average, and was about as often too wide as too narrow."], "caution": "Some of these results are doubtful; see the notes after them.", "values": {"magnetic_order": "ferrimagnetic", "kind_of_order_is_decided_in_this_method": true, "net_moment_μB_per_formula_unit": 6.0, "magnetisation_T": 1.18, "site_moments_μB": {"Gd": 6.83, "Ti": -0.67}, "list_of_orders": [{"order": "the ground state's order (spins opposed in none of the Ti–Ti pairs at 3.84 Å, none at 3.94 Å, none of the Gd–Gd pairs at 3.79 Å and all of the Gd–Ti pairs at 3.13 Å)", "energy_meV_per_magnetic_atom": -25}, {"order": "spins opposed in none of the Ti–Ti pairs at 3.84 Å, none at 3.94 Å, half of the Gd–Gd pairs at 3.79 Å and 3/4 of the Gd–Ti pairs at 3.13 Å", "energy_meV_per_magnetic_atom": -19.0}, {"order": "spins opposed in none of the Ti–Ti pairs at 3.84 Å, half at 3.94 Å, half of the Gd–Gd pairs at 3.79 Å and half of the Gd–Ti pairs at 3.13 Å", "energy_meV_per_magnetic_atom": -14.6}, {"order": "spins opposed in all of the Ti–Ti pairs at 3.84 Å, all at 3.94 Å, all of the Gd–Gd pairs at 3.79 Å and half of the Gd–Ti pairs at 3.13 Å", "energy_meV_per_magnetic_atom": -5.4}, {"order": "parallel spins", "energy_meV_per_magnetic_atom": 0}]}, "measured": ["The measured magnetic order is ferrimagnetic, with the Ti moments opposite to those of Gd, at low temperature (quoted by Zhang et al., arXiv:1309.1531, 2013).", "The measured net moment is 6 μB per formula unit, by magnetometry, on a single crystal (Lovinger et al., arXiv:2009.10222, 2020).", "A real order can be non-collinear, or repeat over a longer distance than any of the few arrangements that are calculated.", "A measured moment includes the orbital part, which a calculation without spin–orbit coupling leaves out.", "Measured: net moment 1.2 μB/atom (by magnetometry, on a single crystal).", "Measured: saturation moment per atom 1.216 μB (single crystal, 5 K, vibrating-sample magnetometry at 9 T).", "Measured: saturation moment per atom 1.16 μB (at high field, magnetization)."], "structure": {"cell": {"a": 5.745, "b": 7.659, "c": 5.391}, "sites": [["Gd", "4c", 0.0733, 0.25, 0.478], ["Ti", "4a", 0, 0, 0], ["O", "4c", 0.4644, 0.25, 0.6156], ["O", "8d", 0.1921, 0.5551, 0.6934]], "relaxed_in": "r²SCAN+U (U = 1.4 eV on Ti)", "starting_structure": "a calculated one from the Materials Project"}, "ground_state": {"method": "r²SCAN+U", "program": "dft", "energy_above_hull_meV_per_atom": 0}, "notes_on_the_results": {"notes": ["By their coarse meshes of k-points, the list's energies can be several meV off.", "The lowest calculated mixture of competing phases rests on the fitted energy of Ti, with which that metal's compounds are usually off by 0.1 eV for each of its atoms, and seldom by over 0.3. Alloys and other metal-rich compounds of Ti are left out in r²SCAN+U, and one of them might lower the mixture.", "Spins are opposed in all of the Gd–Ti pairs at 3.11 Å and in all at 3.24 Å. The pairs of Ti spins that O bridges at over 140° are Ti–O–Ti at 3.83 Å (142°) and 3.94 Å (145°).", "This is the lowest state found from 37 collinear starts. The list's distances and energies, per Gd or Ti atom, are from rougher runs with fewer k-points, on the structure relaxed from parallel spins. With the two compared states relaxed and with the full k-points, this state lies 25 meV per Gd or Ti atom below parallel spins. The list leaves out further states, from −14.5 up.", "The electrons with a U may settle in several states, and this is the lowest that a search found in this cell."]}}